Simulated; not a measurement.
{"formula": "Sr8AuAs5", "space_group": "I-4", "property": "spin–orbit splittings at the band edges", "method": {"name": "r²SCAN with spin–orbit coupling", "program": "dft", "known_error": "In our tests on 11 semiconductors with no atom heavier than tellurium, r²SCAN's split-off energies were typically 5% under the measured ones (in Carrier and Wei, arXiv:cond-mat/0403409), while its gaps are usually too narrow, and its spin splittings have had only one test against measurement (Sakano et al., arXiv:1205.3005)."}, "notes": ["The bands, and so the gap, were made self-consistent with spin–orbit coupling, with no atom moved.", "Coordinates of k are in the reciprocal axes of the conventional cell.", "The remaining notes are on the crystal's structure and ground state.", "The gap in r²SCAN+rVV10 is typically 20 to 30% too narrow, by our tests.", "With spin–orbit coupling a gap in r²SCAN+rVV10 is usually too narrow, so it needn't be nearer the real one than the gap without."], "values": {"r²SCAN_gap_without_the_coupling_eV": 1.17, "r²SCAN_gap_with_the_coupling_eV": 0.93, "valence_top_at": "near k = (0.25, 0, 0)", "conduction_bottom_at": "near k = (0.54, 0, 0.29)", "valence_spin_splitting_meV": 60, "valence_spin_splitting_coefficient_α_eV_Å": "under 0.05", "conduction_spin_splitting_meV": 230, "conduction_spin_splitting_coefficient_α_eV_Å": 0.93}, "structure": {"cell": {"a": 9.461, "c": 9.386}, "sites": [["Sr", "8g", 0.0706, 0.1878, 0.3157], ["Sr", "8g", 0.0733, 0.3311, 0.9449], ["Au", "2a", 0, 0, 0], ["As", "2c", 0, 0.5, 0.25], ["As", "8g", 0.133, 0.2518, 0.6302]], "relaxed_in": "r²SCAN+rVV10", "starting_structure": "a calculated one from the Alexandria database"}, "ground_state": {"method": "r²SCAN+rVV10", "program": "dft", "energy_above_hull_meV_per_atom": 0, "magnetic_order": "none"}, "notes_on_the_results": {"notes": ["Without the coupling, the conduction edge at the zone-boundary point k = (0.5, 0, 0.5) has three levels within 632 meV. With it, the second pair of levels there lies 494 meV higher than the first, and the third 813 meV higher. The closest fit to one threefold level has a split-off energy of 448 meV. That doesn't count as a value, since levels so far apart may be unrelated, and fit by chance.", "Without the coupling, the valence edge isn't a threefold level that lies clear of the other bands, so it gets no split-off energy.", "Spins at the valence edge: the band's two branches lie 60 meV apart. The edge lies 0.166 Å⁻¹ from Γ, where time reversal makes them meet, and 32 meV higher than the band there. Near Γ they have no splitting that is linear in k, or one with a coefficient under 0.05 eV Å. The fit gives about 0.034, which is too small to be resolved here.", "Spins at the conduction edge: the band's two branches lie 232 meV apart. The edge lies 0.142 Å⁻¹ from the zone-boundary point k = (0.5, 0, 0.5), where time reversal makes them meet, and 53 meV lower than the band there. Near that point they part by 2αk, with a linear coefficient α of 0.93 eV Å roughly along [0 0 1], 0.27 roughly along [0 1 0], and next to nothing at right angles to both. The spins keep mostly to one axis, roughly along [3 −1 −1]. Their component along it makes up 96% of their squared length, with each direction of k weighted by its splitting squared. The points that are equivalent to it, or nearly, have other axes, and over them all the share is 41%. Rashba's pattern makes up 43% of the spins' squared length, with the same weights."]}, "run_times": {"this_property": ["r²SCAN single point, 2 runs (14 atoms): 12 s (3×3×3 k-mesh) and 27 s (96 k-points) on 4 vCPUs (Intel Xeon).", "r²SCAN single point with band energies, 2 runs (14 atoms, 3×3×3 k-mesh): 16 s (bands at 48 k-points) and 40 s (bands at 60 k-points) on 16 vCPUs (Intel Xeon).", "r²SCAN single point with band energies (14 atoms, 3×3×3 k-mesh, bands at 17 k-points): 37 s on 4 vCPUs (Intel Xeon).", "r²SCAN+SOC single point with band energies (14 atoms, 3×3×3 k-mesh, with a search for the band edges over many further k-points): 68 s on 16 vCPUs (Intel Xeon).", "Together these used 38 vCPU-minutes."]}}